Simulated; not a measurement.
{"formula": "TlCaTiCl6", "space_group": "C2/c", "property": "Bader charges", "method": {"name": "r²SCAN+U+rVV10 (U = 1.4 eV on Ti), with Bader's analysis of the density", "program": "our DFT code", "known_error": "In our tests on over 100 crystals, our DFT code's and VASP's mean charges of an element differed by 0.01 e in the median, and by about 0.3 e at most, in perchlorates, where our DFT code's match a calculation with all the electrons."}, "notes": ["A Bader charge is not an oxidation state: in a salt it's usually smaller, and in an alloy it also counts how the atoms share the space.", "Our own script averages the atoms' charges, and gives any maximum of the density on a bond between two like atoms of a non-metal or metalloid to those atoms.", "The values leave out spin–orbit coupling.", "The remaining notes are on the crystal's structure and ground state.", "In our tests on five chlorides and bromides, the gap in r²SCAN with a U was up to 1.5 eV too narrow.", "r²SCAN+U+rVV10 can choose the wrong magnetic order, or give one to a crystal that really has none.", "A U can give moments to a compound with one d electron that really has none, as it does the metal SrVO₃, and VO₂, whose ions really pair.", "With a U, an order of the d orbitals can distort a crystal far more than it really does."], "caution": "The crystal's structure or ground state is in some doubt; see the notes after the results.", "structure": {"cell": {"a": 6.825, "b": 11.694, "c": 13.176, "beta": 90.46}, "sites": [["Tl", "4a", 0, 0, 0], ["Ca", "4e", 0, 0.3322, 0.25], ["Ti", "4e", 0, 0.6681, 0.25], ["Cl", "8f", 0.1285, 0.4849, 0.859], ["Cl", "8f", 0.1653, 0.1954, 0.8599], ["Cl", "8f", 0.209, 0.1774, 0.3589]], "relaxed_in": "r²SCAN+U+rVV10 (U = 1.4 eV on Ti)", "starting_structure": "a calculated one from the Alexandria database"}, "values": {"mean_charges_e": {"Tl": 0.8, "Ca": 1.6, "Ti": 1.94, "Cl": -0.72}, "mean_basin_volumes_Å3": {"Tl": 32.4, "Ca": 13.2, "Ti": 9.6, "Cl": 33.4}}, "ground_state": {"method": "r²SCAN+U+rVV10", "program": "our DFT code", "energy_above_hull_meV_per_atom": 33, "magnetic_order": "ferromagnetic", "kind_of_order_is_decided_in_this_method": false}, "notes_on_the_results": {"notes": ["The basins leave out 3% of the cell, where the density is under 0.001 electrons per bohr³.", "The remaining notes are on the crystal's structure and ground state.", "The crystal's relaxation began in space group P-31c with 18 atoms in the primitive cell, and didn't keep that symmetry.", "The magnetic order is undecided, since the lowest states are too close to rank with confidence.", "The gap depends on the order: in r²SCAN+U+rVV10 and on the same k-points, another state, with opposed spins and no net moment, has a gap that is 0.11 eV wider."]}, "run_times": {"this_property": ["Our DFT code, r²SCAN+U+rVV10 single point with Bader charges (18 atoms, 75 k-points, spin-polarised): 26 s on 16 vCPUs (AMD EPYC)."]}}